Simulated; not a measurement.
{"formula": "Y3AuO6", "space_group": "P-1", "property": "relaxed structure and formation energy", "method": {"name": "r²SCAN", "program": "dft", "known_error": "On oxides and halides in our tests, it missed measured formation enthalpies by 0.07 eV per atom and volumes by 1% on average. Its competing phases and elements may have used any of our builds. Put on one zero, their energies agreed within 0.13 meV per atom in nine of ten, but about one magnetic run in fifty ended in another state."}, "notes": ["A learned potential took the relaxation's first steps, and DFT finished it. No distortion of lower symmetry was looked for, except any that an order of spins or orbitals brings, so the crystal may be unstable against one.", "The values with spin–orbit coupling rest on a further run, with no atom moved. All the others leave it out.", "The hull is built from a list of measured and predicted phases of these elements, in the same method. Most of those were relaxed by a learned potential and then loosely by DFT, which in a few left the potential's cell as it was.", "In our tests the cohesive energies of 22 transition metals missed by 0.4 eV per atom on average, and a compound carries its elements' errors in proportion.", "A label such as Y1 counts that element's sites, in the structure's order.", "The formation energy is relative to hcp Y (ferromagnetic in r²SCAN, unlike the real metal; the moments lower that metal by about 40 meV per Y atom), fcc Au and O₂ molecules.", "Our list of phases has no other structure of this formula, so none was compared.", "In our tests on compounds of Rh, Ir, Pd, Pt or Au with oxygen or a halogen, the gap in r²SCAN was typically 30 to 50% narrower than HSE06's, which may itself be too wide."], "values": {"formation_energy_eV_per_atom": -3.003, "energy_above_hull_meV_per_atom": 0, "cohesive_energy_eV_per_atom": 6.29, "band_gap_eV": 2.33, "gap_is_direct": false, "least_direct_gap_eV": 2.43, "density_g_per_cm3": 6.86, "volume_Å3_per_atom": 13.55, "magnetic_order": "none", "formation_energy_with_spin_orbit_eV_per_atom": -3.013, "band_gap_with_spin_orbit_eV": 2.32, "least_direct_gap_with_spin_orbit_eV": 2.45, "dimensions_of_bonding": 3, "is_polar": false, "nearest_neighbours_Å": {"Au–O": 2.0, "Y–O": 2.21}, "neighbours": {"Y1": "6 O (2 at 2.27 and 4 at 2.29 Å)", "Y2": "7 O at 2.21 to 2.51 Å", "Au": "4 O (2 at 2.00 and 2 at 2.02 Å) [AuO₄ square, angles 86 to 94°]", "O1": "1 Au at 2.00 Å and 3 Y (1 at 2.27, 1 at 2.32 and 1 at 2.34 Å)", "O2": "1 Au at 2.02 Å and 3 Y (1 at 2.32, 1 at 2.34 and 1 at 2.51 Å)", "O3": "4 Y (1 at 2.21, 2 at 2.29 and 1 at 2.33 Å)"}, "shortest_distances_of_other_pairs_Å": {"Y–Au": 3.2, "Y–Y": 3.58, "Au–Au": 3.58}, "lowest_mixture_of_other_formulas": [{"formula": "Y2O3", "space_group": "Ia-3", "share_of_atoms": 0.5, "formation_energy_eV_per_atom": -3.871, "structure_is_from": "the Materials Project"}, {"formula": "YAuO3", "space_group": "Pbcm", "share_of_atoms": 0.5, "formation_energy_eV_per_atom": -2.08, "structure_is_by_analogy": true}], "energy_above_that_mixture_meV_per_atom": -27}, "structure": {"cell": {"a": 3.579, "b": 5.53, "c": 7.017, "alpha": 90.02, "beta": 102.73, "gamma": 91.22}, "sites": [["Y", "1a", 0, 0, 0], ["Y", "2i", 0.3888, 0.4694, 0.7357], ["Au", "1b", 0, 0, 0.5], ["O", "2i", 0.1274, 0.7985, 0.2879], ["O", "2i", 0.1641, 0.3135, 0.3931], ["O", "2i", 0.478, 0.7439, 0.9716]], "relaxed_in": "r²SCAN", "before_relaxation": {"source": "a guess, made by putting other elements into another crystal's structure, and relaxing or resizing it with learned potentials", "space_group": "P-1", "cell": {"a": 3.601, "b": 5.52, "c": 6.996, "alpha": 90.3, "beta": 102.71, "gamma": 91.23}, "sites": [["Y", "1a", 0, 0, 0], ["Y", "2i", 0.3877, 0.4693, 0.736], ["Au", "1b", 0, 0, 0.5], ["O", "2i", 0.1278, 0.797, 0.2882], ["O", "2i", 0.164, 0.3125, 0.3909], ["O", "2i", 0.479, 0.7446, 0.9726]]}}, "notes_on_the_results": {"notes": ["Through its 6 O, Y1 shares edges with 6 Y, and corners with 4 Y (Y–O–Y 117 to 121°) and 2 Au. Through its 7 O, Y2 shares edges with 7 Y and 1 Au, and corners with 2 Y and 3 Au. Through its 4 O, Au shares edges with 2 Y, and corners with 8 Y.", "The relaxed crystal is itself among the listed phases, one built by analogy with a form of Gd₃AuO₆.", "No moments survive from a start with parallel spins.", "The band gap is indirect, from the zone-boundary point k = (−0.5, 0.5, 0.5) to the zone-boundary point k = (0, 0.5, 0). The least direct gap lies at the zone-boundary point k = (0, 0.5, −0.5). Here k is in the reciprocal axes of the conventional cell."]}, "run_times": {"relaxation_and_ground_state": ["The learned potential PET-MAD, first guess at the structure, which DFT may not use (10 atoms): 11 s on 4 vCPUs (Intel Xeon).", "r²SCAN single point, 2 runs (10 atoms): 8 s (48 k-points) and 12 s (72 k-points, spin-polarised) on 4 vCPUs (AMD EPYC).", "r²SCAN single point (10 atoms, 330 k-points): 9 s on 16 vCPUs (AMD EPYC).", "r²SCAN relaxation (10 atoms, 72 k-points, 5 steps): 6 s on 16 vCPUs (AMD EPYC).", "r²SCAN single point with band energies (10 atoms, 72 k-points, bands at 198 k-points): 7 s on 16 vCPUs (AMD EPYC).", "r²SCAN single point with band energies (10 atoms, 72 k-points, bands at 21 k-points): 10 s on 4 vCPUs (AMD EPYC).", "r²SCAN+SOC single point with band energies (10 atoms, 48 k-points, bands at 12 k-points): 7 s on 16 vCPUs (AMD EPYC).", "Together these used 10 vCPU-minutes."]}}